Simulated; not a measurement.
{"formula": "LiSn2As2", "space_group": "R-3m", "property": "sound speeds, the Debye temperature, and rough estimates of the thermal conductivity", "method": {"name": "Christoffel's equation for sound, starting from the crystal as relaxed in AM05", "program": "VASP 6.6.1", "run_in": "AM05", "by_quantity": ["Debye temperature, longitudinal speed of sound, transverse speed of sound: AM05, from the elastic constants"], "in_general": "The elastic constants, from strained cells in the ground state's own method, give the speeds and the Debye temperature. Cahill's model gives the conductivity of a glass, and Slack's formula a rough one for the crystal, with no scattering calculated and the anharmonicity guessed from Poisson's ratio. In our test on 51 measured crystals, with r²SCAN's elastic constants, Slack's was typically off by a factor of 2.6, either way. The ground state's own program gives the stresses. Our own scripts fit the elastic constants to them, and apply the published formulas.", "caveats": ["The real crystal has Sn in place of some of this Li. This is the ideal LiSn₂As₂."]}, "structure": {"cell": {"a": 3.982, "c": 25.16}, "sites": [["Li", "3a", 0, 0, 0], ["Sn", "6c", 0, 0, 0.2142], ["As", "6c", 0, 0, 0.397]], "relaxed_in": "AM05", "starting_structure": "a calculated one, made by putting other elements into a structure from the Materials Project or the Crystallography Open Database and relaxing it with the learned potential PET-OMat"}, "values": {"longitudinal_sound_speed_of_a_polycrystal_in_km/s": 3.37, "shear_sound_speed_of_a_polycrystal_in_km/s": 1.88, "Debye_mean_of_the_sound_speeds_in_km/s": 2.04, "highest_sound_speed_in_any_direction_in_km/s": 4.0, "lowest_sound_speed_in_any_direction_in_km/s": 1.57, "acoustic_impedance_of_a_polycrystal_in_MRayl": 19.1, "Debye_temperature_from_the_elastic_constants_in_K": 214, "least_lattice_thermal_conductivity_at_300_K_by_Cahill's_model_in_W/(m_K)": 0.47, "lattice_thermal_conductivity_at_300_K_by_Slack's_formula_in_W/(m_K)": null}, "notes_on_the_results": {"notes": ["Sound, from the elastic constants by VASP's AM05: in a polycrystal 3.37 km/s lengthwise and 1.88 in shear, from a bulk modulus of 37.7 GPa, a shear modulus of 20.1 GPa and a density of 5.68 g/cm³. Its acoustic impedance is 19.1 MRayl.", "The three waves' speeds in km/s are 3.99, 2.26 and 1.57 along a; 2.72, 1.60 and 1.60 along c. Over all directions they range from 1.57 to 4.00.", "Debye temperature: 214 K, from a mean speed of 2.04 km/s, which is over the single crystal's directions and weights the slowest waves most.", "Cahill's model gives 0.47 W/(m K) at 300 K for the conductivity that its lattice would have as a glass, which is roughly the least that it could have.", "In AM05 it is a metal, whose electrons carry and scatter heat, so Slack's estimate is left out."]}, "run_times": {"this_calculation": ["The learned potential PET-OMat, finite-difference Hessian to precondition DFT's relaxation, 4 runs (5 atoms): 8 to 9 s each on 4 vCPUs (AMD EPYC), summing to 35 s.", "VASP, AM05 relaxation in a fixed cell for the elastic constants, 4 runs (5 atoms, 17×17×17 k-mesh): from 37 min (3 steps) to 63 min (5 steps) on 16 vCPUs, summing to 3.3 h.", "Together these used 52 vCPU-hours."]}}